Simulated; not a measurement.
{"formula": "Li2Pt", "space_group": "P6/mmm", "property": "surface energy and work function", "of": {"face": "(1 0 -1 1)", "termination": "Li, with Pt at 0.36 Å beneath it as cut"}, "method": {"name": "r²SCAN on a slab", "program": "dft", "known_error": "In our r²SCAN tests, work functions were 0.2 eV too low on average and up to 0.7 (37 faces of 16 crystals), and five elements' mean surface energies within 21% of measurement; compounds' are untested."}, "notes": ["The surface stress is rough: in our test on one face of a metal, it went from 0.8 to 1.9 N/m with the mesh and the thickness.", "The slab is bare and stoichiometric. A learned potential (PET-OMat) chose its cut and starting positions, from which r²SCAN relaxed it. A reconstruction may have been missed, and no other thickness was tried.", "The values leave out spin–orbit coupling."], "structure": {"cell": {"a": 4.165, "c": 2.66}, "sites": [["Li", "2c", "1/3", "2/3", 0], ["Pt", "1b", 0, 0, 0.5]], "relaxed_in": "r²SCAN", "starting_structure": "a measured one from the Crystallography Open Database", "slab": {"atoms": 21, "thickness_A": 15.0, "surface_cell": {"a": 4.16, "b": 4.94, "gamma": 65.1}}}, "values": {"surface_energy_J_per_m2": 1.07, "work_function_eV": 3.09, "tensile_surface_stress_averaged_over_directions_N_per_m": 1.2, "outer_atoms_move_out_from_slab_middle_A": {"Li": 0.5}}, "ground_state": {"method": "r²SCAN", "program": "dft", "energy_above_hull_meV_per_atom": 0, "magnetic_order": "none"}, "notes_on_the_results": {"notes": ["The cut breaks 32.1 Li–Pt (2.75 Å), 16.1 Li–Li (2.40 to 2.66 Å) and 5.4 Pt–Pt (2.66 Å) bonds per nm², for the two new faces together."]}, "run_times": {"this_property": ["The learned potential PET-OMat, first guess at the structure, which DFT may not use (3 atoms): 10 s on 4 vCPUs (Intel Xeon).", "The learned potential PET-OMat, screening and relaxations of candidate slabs, 3 runs (at most 112 atoms): from 29 s (1 face) to 3.1 min (11 faces) on 16 vCPUs, summing to 4.2 min.", "r²SCAN relaxation in a fixed cell (12 atoms, 126 k-points, cell with vacuum, 4 steps): 37 s on 4 vCPUs (Intel Xeon Platinum 8488C).", "r²SCAN single point, 3 runs: from 20 s (6 atoms, 2,688 k-points) to 30 s (12 atoms, 273 k-points, cell with vacuum) on 4 vCPUs, summing to 71 s.", "r²SCAN relaxation in a fixed cell, 3 runs (cell with vacuum): from 14 s (24 atoms, 70 k-points, 4 steps) to 23 s (48 atoms, 42 k-points, 3 steps) on 16 vCPUs (AMD EPYC), summing to 59 s.", "r²SCAN single point, 3 runs (cell with vacuum): from 15 s (21 atoms, 169 k-points) to 33 s (48 atoms, 84 k-points) on 16 vCPUs (AMD EPYC), summing to 69 s.", "r²SCAN single point, 2 runs (3 atoms): 15 s (5,376 k-points) and 23 s (5,239 k-points) on 4 vCPUs (AMD EPYC).", "Together these used 1.9 vCPU-hours.", "These runs were for 4 cuts of its faces together."]}}